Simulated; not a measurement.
{"material": "amorphous Hf₄₂Ti₂₄Si₁₉Al₁₅ oxide", "family": "amorphous high-κ oxides", "design": {"base": "Hf", "second": "Si", "second_percent": 19, "third": "Ti", "third_percent": 24, "fourth": "Al", "fourth_percent": 15, "nitrogen": 0}, "nominal_atomic_percent": {"Al": 5.13, "Hf": 14.36, "O": 65.81, "Si": 6.5, "Ti": 8.21}, "method": "One cell of this glass, which learned potentials quenched from the melt and DFT then relaxed. One cell's values scatter about the glass's. Springs kept the hot anions from pairing. So fast a quench leaves more disorder than a real glass has, and the composition may really crystallise or unmix. VASP then calculated the cells in r²SCAN+rVV10 at one k-point, without spin. A learned potential proposes how the ions follow a strain or a field, and directions in which it slides are pinned. That can leave one cell's modulus a fifth too high. The moduli are Voigt's averages, an upper bound. Neighbours are counted within 1.32 times the cation's usual distance to its three nearest anions, and their means are over the cations. The mean bond length averages each kind of bond's median. The formation energy is from the elements' crystals and molecules, with no correction. The electrons' responses are plain r²SCAN's. The spectrum is of independent electrons on a finer mesh, with the empty bands raised by HSE06's shift. Tauc's line is fitted where α is 30,000 to 200,000 per cm, and no gap is given where it ends well below the cells' lowest transitions. The index is at 633 nm, from ε∞ in a finite field, with that spectrum's dispersion.", "check_against_measurements": {"summary": "Against measurements on dense films and bulk glasses of oxides and oxynitrides, this method's mean error, and its root-mean-square error in a change, were: density 1% low and 5% (45 cases); Young's modulus 18% low and 21% (29 cases); index 1% high and 3% (34 cases); dielectric constant κ 3% low and 37% (76 cases); Tauc gap 13% low and 23% (31 cases, and 1 with no value). Over amorphous materials of all sorts, they were 1% high and 2% for 50 bond lengths, and 1% high and 13% for 53 coordination numbers. No formation energy or thermal conductivity was compared.", "properties": {"density": {"bar": "met", "least_change_taken_as_resolved": "12%"}, "Young's modulus": {"bar": "missed, with an error in a change of 21% (23% among films), against a bar of 11% and 64% for predicting no change", "least_change_taken_as_resolved": "26%"}, "refractive index": {"bar": "missed, with an error in a change of 4.1% among films, against a bar of 3.5% and 19% for predicting no change", "least_change_taken_as_resolved": "7%"}, "dielectric constant κ": {"bar": "missed, with an error in a change of 37% (45% among films), against a bar of 15% and 90% for predicting no change", "least_change_taken_as_resolved": "57%"}, "Tauc gap": {"bar": "missed, with an error in a change of 23%, against a bar of 9% and 39% for predicting no change", "least_change_taken_as_resolved": "26%"}, "mean bond length": {"bar": "missed, with an error in a change of 2.7% among films, against a bar of 2% and 22% for predicting no change", "least_change_taken_as_resolved": "4%"}, "mean coordination number": {"bar": "missed, with an error in a change of 13% (15% among films), against a bar of 10% and 69% for predicting no change", "least_change_taken_as_resolved": "17%"}}}, "atoms_in_the_cell": {"Al": 4, "Hf": 14, "O": 64, "Si": 7, "Ti": 8}, "density_g_per_cm3": 5.633, "youngs_modulus_gpa": 113.579, "mean_coordination": 5.394, "mean_bond_length_angstrom": 1.953, "formation_energy_ev_per_atom": -3.398, "static_dielectric_constant": 12.696, "refractive_index": 1.936, "tauc_gap_ev": 4.477, "bulk_modulus_gpa": 88.098, "shear_modulus_gpa": 44.19, "electronic_dielectric_constant": 3.63, "hse06_gap_between_levels_at_gamma_ev": 4.506, "failures": [], "structure_from_the_learned_potential": {"cubic_cell_side_angstrom": 10.776, "positions_angstrom": {"Al": [[8.903, 1.128, 7.805], [10.22, 1.93, 5.572], [2.337, 10.181, 8.784], [1.082, 1.944, 8.475]], "Hf": [[1.123, 9.9, 4.286], [3.926, 9.518, 3.321], [9.017, 3.295, 10.605], [8.123, 3.405, 3.021], [2.499, 6.207, 2.848], [4.739, 3.902, 3.82], [8.487, 6.649, 10.277], [6.735, 0.865, 5.018], [5.79, 5.03, 0.974], [1.182, 7.391, 10.405], [0.249, 7.709, 7.05], [6.842, 9.363, 2.685], [10.329, 4.929, 5.072], [0.419, 4.828, 8.403]], "O": [[9.788, 7.873, 0.336], [3.023, 4.94, 4.477], [6.578, 9.391, 7.345], [2.013, 5.614, 9.513], [2.157, 1.773, 1.411], [8.7, 1.36, 0.107], [1.037, 9.163, 0.685], [5.221, 0.75, 6.308], [8.392, 1.187, 6.119], [7.893, 7.629, 3.104], [9.259, 5.158, 3.167], [4.977, 9.285, 1.434], [10.017, 6.941, 5.353], [5.307, 5.532, 5.066], [3.951, 9.588, 7.587], [7.912, 7.828, 8.839], [3.198, 7.642, 0.177], [0.155, 0.699, 4.61], [3.711, 2.708, 5.186], [10.77, 3.136, 9.464], [2.641, 8.001, 3.664], [9.907, 3.159, 1.734], [9.86, 5.23, 0.306], [5.291, 8.778, 9.656], [6.9, 6.6, 0.655], [6.817, 4.379, 7.065], [8.125, 4.861, 9.312], [1.17, 9.005, 6.012], [1.424, 8.65, 8.681], [10.35, 8.798, 3.45], [9.495, 4.497, 7.135], [10.499, 6.692, 8.886], [7.327, 3.679, 0.977], [3.236, 10.197, 10.387], [1.967, 3.434, 7.896], [4.917, 5.018, 9.932], [4.369, 3.253, 1.883], [7.366, 6.975, 5.448], [8.409, 9.885, 1.469], [10.565, 1.533, 7.332], [1.022, 5.759, 6.674], [5.596, 10.757, 3.496], [8.188, 1.315, 2.788], [0.828, 3.286, 5.506], [3.208, 10.402, 5.065], [9.237, 3.201, 4.73], [3.151, 3.088, 10.281], [9.164, 8.76, 6.731], [8.205, 2.569, 8.549], [3.975, 4.664, 7.267], [0.966, 6.624, 1.514], [2.569, 0.74, 7.508], [7.743, 9.796, 4.474], [6.609, 4.881, 3.049], [1.948, 4.341, 1.618], [10.554, 0.247, 1.616], [0.821, 5.36, 3.64], [4.434, 5.76, 2.372], [2.312, 10.344, 2.54], [8.623, 10.439, 8.641], [6.41, 2.677, 4.214], [5.134, 7.202, 7.553], [5.445, 8.102, 3.679], [1.23, 0.621, 9.673]], "Si": [[8.094, 9.124, 7.923], [8.124, 4.06, 7.899], [5.283, 8.718, 8.046], [2.909, 3.152, 1.117], [4.177, 8.911, 0.059], [3.749, 0.131, 6.517], [8.965, 0.7, 1.516]], "Ti": [[3.413, 4.472, 9.132], [10.221, 9.038, 1.636], [1.593, 0.223, 0.763], [10.709, 4.896, 1.964], [6.449, 6.598, 3.906], [8.687, 8.124, 4.83], [5.479, 5.588, 6.837], [2.561, 3.833, 5.911]]}}, "structure_relaxed_by_dft": {"cubic_cell_side_angstrom": 10.747, "positions_angstrom": {"Al": [[8.901, 1.074, 7.813], [10.171, 1.92, 5.579], [2.35, 10.159, 8.804], [1.119, 1.924, 8.46]], "Hf": [[1.134, 9.903, 4.27], [3.959, 9.493, 3.353], [9.023, 3.257, 10.589], [8.075, 3.369, 3.007], [2.48, 6.235, 2.811], [4.706, 3.9, 3.799], [8.467, 6.62, 10.19], [6.717, 0.849, 5.016], [5.776, 5.021, 0.97], [1.147, 7.369, 10.337], [0.273, 7.684, 7.007], [6.854, 9.325, 2.658], [10.285, 4.908, 5.06], [0.405, 4.799, 8.373]], "O": [[9.754, 7.931, 0.167], [3.005, 4.965, 4.421], [6.532, 9.384, 7.326], [2.007, 5.627, 9.457], [1.967, 1.905, 1.425], [8.867, 1.308, 0.154], [1.055, 9.152, 0.627], [5.198, 0.788, 6.306], [8.382, 1.175, 6.123], [7.902, 7.6, 3.069], [9.172, 5.182, 3.185], [4.999, 9.204, 1.456], [10.013, 6.904, 5.357], [5.312, 5.494, 5.042], [3.919, 9.6, 7.6], [7.822, 7.723, 8.719], [3.14, 7.578, 0.309], [0.154, 0.718, 4.6], [3.667, 2.724, 5.168], [0.017, 3.122, 9.446], [2.608, 8.017, 3.666], [9.885, 3.223, 1.76], [9.881, 5.248, 0.246], [5.217, 8.629, 9.628], [6.911, 6.574, 0.65], [6.785, 4.319, 7.043], [8.132, 4.813, 9.273], [1.165, 9.041, 6.012], [1.452, 8.609, 8.684], [10.307, 8.769, 3.53], [9.471, 4.435, 7.098], [10.45, 6.675, 8.801], [7.307, 3.64, 0.961], [3.254, 10.142, 10.4], [1.952, 3.434, 7.856], [4.898, 5.033, 9.889], [4.26, 3.287, 1.866], [7.399, 6.926, 5.415], [8.463, 9.769, 1.501], [10.549, 1.516, 7.332], [1.038, 5.718, 6.634], [5.606, 10.726, 3.494], [8.199, 1.275, 2.769], [0.809, 3.276, 5.484], [3.198, 10.397, 5.066], [9.192, 3.182, 4.711], [3.087, 3.097, 10.223], [9.145, 8.728, 6.689], [8.188, 2.513, 8.551], [3.949, 4.672, 7.223], [0.759, 6.866, 1.634], [2.549, 0.773, 7.519], [7.729, 9.753, 4.474], [6.568, 4.844, 3.017], [1.918, 4.539, 1.47], [10.609, 0.128, 1.763], [0.809, 5.33, 3.6], [4.429, 5.785, 2.361], [2.392, 10.364, 2.508], [8.608, 10.346, 8.635], [6.382, 2.647, 4.178], [5.061, 7.207, 7.421], [5.466, 8.079, 3.721], [1.259, 0.623, 9.685]], "Si": [[8.054, 9.062, 7.872], [8.098, 3.993, 7.869], [5.237, 8.683, 8.015], [2.803, 3.229, 1.082], [4.153, 8.828, 0.104], [3.726, 0.17, 6.521], [9.036, 0.589, 1.561]], "Ti": [[3.404, 4.481, 9.081], [10.323, 8.796, 1.649], [1.604, 0.246, 0.83], [10.602, 4.969, 1.982], [6.475, 6.571, 3.899], [8.73, 8.122, 4.771], [5.468, 5.565, 6.804], [2.517, 3.864, 5.878]]}}, "run_times": ["melt and quench on the learned potential PET-MAD-S 1.6 (with VASP's single points, to correct its pressure), 6 runs (97 to 100 atoms): 4,872 to 9,460 s each on 4 vCPUs (AMD EPYC).", "r²SCAN+rVV10 relaxation in VASP, 6 runs (97 to 100 atoms): 485 to 1,251 s each on 16 vCPUs (AMD EPYC).", "r²SCAN response to a field in VASP, 4 runs (97 to 100 atoms): 781 to 2,022 s each on 16 vCPUs (AMD EPYC, Intel Xeon).", "r²SCAN+rVV10 force constants in VASP, 4 runs (97 to 100 atoms): 426 to 849 s each on 16 vCPUs (AMD EPYC, Intel Xeon).", "r²SCAN+rVV10 elastic constants in VASP, 5 runs (97 to 100 atoms): 1,238 to 1,888 s each on 16 vCPUs (AMD EPYC, Intel Xeon).", "HSE06 levels in VASP, 4 runs (97 to 100 atoms): 225 to 283 s each on 16 vCPUs (AMD EPYC).", "r²SCAN optical spectrum in VASP, 4 runs (97 to 100 atoms): 428 to 1,143 s each on 16 vCPUs (AMD EPYC, Intel Xeon).", "r²SCAN+rVV10 elastic constants in VASP, with no result: 3,139 s on 16 vCPUs (AMD EPYC)."]}